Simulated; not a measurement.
{"formula": "MgF2", "space_group": "P4_2/mnm", "property": "relaxed structure and ground state", "method": {"name": "AM05", "program": "VASP 6.6.1", "in_general": "The crystal is relaxed with density functional theory in VASP, a plane-wave PAW code, using AM05, a GGA functional, with spin. DFT starts from a learned potential's guess (PET-MAD or PET-OMat) where that lies near the starting structure, and from the starting structure too where the guess goes far. A few collinear magnetic orders are tried wherever a moment survives, and the relaxation keeps the starting symmetry unless such an order lowers it. All this is at 0 K, for perfectly ordered crystals, without zero-point energy, spin–orbit coupling, a Hubbard U or long-range dispersion forces. VASP gives the energies, forces and stresses, and our own optimiser moves the atoms and the cell, with the stress corrected for the finite cutoff."}, "structure": {"cell": {"a": 4.664, "c": 3.074}, "sites": [["Mg", "2a", 0, 0, 0], ["F", "4f", 0.3036, 0.3036, 0]], "relaxed_in": "AM05", "starting_structure": "a measured one from the Crystallography Open Database", "before_relaxation": {"space_group": "P4_2/mnm", "cell": {"a": 4.625, "c": 3.052}, "sites": [["Mg", "2a", 0, 0, 0], ["F", "4f", 0.303, 0.303, 0]]}}, "values": {"volume_Å3_per_atom": 11.15, "density_g_per_cm3": 3.09, "band_gap_eV": 6.97, "least_direct_gap_eV": 6.97, "magnetic_order": "none"}, "measured": ["Measured at an unlisted temperature: a = 4.625 Å and c = 3.052 Å (Baur, Acta Crystallographica, 1956; COD 9007434). The relaxed volume is 2.4% larger. In the measured cell, the relaxed fractional coordinates put every atom within 0.01 Å of its measured place."], "notes_on_the_results": {"notes": ["Relaxed MgF₂: space group P4_2/mnm, 6 atoms in the primitive cell, 11.15 Å³ per atom, 3.09 g/cm³", "Neighbours: Mg has 6 F (2 at 2.00 and 4 at 2.01 Å) [MgF₆ octahedron, angles 80 to 100°]. F has 3 Mg (1 at 2.00 and 2 at 2.01 Å). The shortest Mg–Mg distance is 3.07 Å.", "Elemental F couldn't be calculated in AM05, so there is no formation energy.", "Magnetism: no moments survive from a start with parallel spins.", "Band gap (AM05): 6.97 eV, direct, at Γ."]}, "run_times": {"this_calculation": ["VASP, AM05 single point, 2 runs (6 atoms): 14 s (72 k-points, spin-polarised, light settings) and 19 s (300 k-points) on 16 vCPUs (AMD EPYC).", "The learned potential PET-OMat, finite-difference Hessian to precondition DFT's relaxation (6 atoms): 8 s on 4 vCPUs (Intel Xeon).", "VASP, AM05 relaxation (6 atoms, 72 k-points, 3 steps): 32 s on 16 vCPUs (AMD EPYC).", "VASP, AM05 single point with band energies (6 atoms, 128 k-points, bands at 111 k-points): 29 s on 16 vCPUs (AMD EPYC).", "Together these used 26 vCPU-minutes."]}}